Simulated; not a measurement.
{"formula": "Y2Ag5Al5", "space_group": "Pmmm", "property": "relaxed structure and formation energy", "method": {"name": "r²SCAN", "program": "dft", "known_error": "On alloys and other crystals with few anions or none in our tests, it missed measured formation enthalpies by 0.05 eV per atom and volumes by 1.5% on average. Its competing phases and elements may have used one too. Put on one zero, their energies agreed within 0.13 meV per atom in nine of ten, but about one magnetic run in fifty ended in another state."}, "notes": ["A learned potential took the relaxation's first steps, and DFT finished it. No distortion of lower symmetry was looked for, except any that an order of spins or orbitals brings, so the crystal may be unstable against one.", "The hull is built from a list of measured and predicted phases of these elements, in the same method. Most of those were relaxed by a learned potential and then loosely by DFT, which in a few left the potential's cell as it was.", "In our tests the cohesive energies of 22 transition metals missed by 0.4 eV per atom on average, and a compound carries its elements' errors in proportion.", "The states at the Fermi level are averaged over about 0.1 eV.", "A label such as Y1 counts that element's sites, in the structure's order.", "The formation energy is relative to hcp Y (ferromagnetic in r²SCAN, unlike the real metal; the moments lower that metal by about 40 meV per Y atom), fcc Ag and fcc Al.", "Our list of phases has no other structure of this formula, so none was compared."], "values": {"formation_energy_eV_per_atom": -0.354, "energy_above_hull_meV_per_atom": 0, "cohesive_energy_eV_per_atom": 3.73, "band_gap_eV": 0.0, "states_at_fermi_level_per_eV_per_atom": 0.28, "unenhanced_sommerfeld_coefficient_mJ_per_K2_per_mol_of_atoms": 0.67, "density_g_per_cm3": 6.27, "volume_Å3_per_atom": 18.81, "magnetic_order": "none", "dimensions_of_bonding": 3, "is_polar": false, "nearest_neighbours_Å": {"Ag–Al": 2.66, "Y–Ag": 3.04}, "neighbours": {"Y1": "6 Ag (2 at 3.04 and 4 at 3.13 Å) and 12 Al (4 at 3.49 and 8 at 3.54 Å)", "Y2": "10 Ag (2 at 3.17, 4 at 3.19 and 4 at 3.49 Å) and 8 Al at 3.47 Å", "Ag1": "4 Al at 2.69 Å, 4 Ag at 2.78 Å and 4 Y at 3.49 Å [distorted icosahedron]", "Ag2": "4 Al at 2.66 Å, 5 Ag (2 at 2.78, 2 at 3.08 and 1 at 3.39 Å) and 3 Y (1 at 3.04 and 2 at 3.19 Å)", "Ag3": "6 Al (2 at 2.70 and 4 at 2.71 Å), 3 Ag (2 at 3.08 and 1 at 3.15 Å) and 3 Y (2 at 3.13 and 1 at 3.17 Å)", "Al1": "4 Ag at 2.70 Å, 4 Al at 2.77 Å and 4 Y at 3.49 Å [distorted icosahedron]", "Al2": "5 Ag (2 at 2.66, 1 at 2.69 and 2 at 2.71 Å), 3 Al (1 at 2.69, 1 at 2.72 and 1 at 2.77 Å) and 4 Y (2 at 3.47 and 2 at 3.54 Å) [icosahedron]"}, "lowest_mixture_of_other_formulas": [{"formula": "YAg8Al4", "space_group": "I4/mmm", "share_of_atoms": 0.455, "formation_energy_eV_per_atom": -0.208, "structure_is_from": "OQMD"}, {"formula": "Y3Ag2Al7", "space_group": "R-3m", "share_of_atoms": 0.38, "formation_energy_eV_per_atom": -0.5, "structure_is_by_analogy": true}, {"formula": "Y2Ag4Al3", "space_group": "C2/m", "share_of_atoms": 0.165, "formation_energy_eV_per_atom": -0.415, "structure_is_from": "our own calculations"}], "energy_above_that_mixture_meV_per_atom": -1}, "structure": {"cell": {"a": 4.4, "b": 5.41, "c": 9.483}, "sites": [["Y", "1a", 0, 0, 0], ["Y", "1g", 0, 0.5, 0.5], ["Ag", "1d", 0.5, 0, 0.5], ["Ag", "2q", 0, 0, 0.3211], ["Ag", "2r", 0, 0.5, 0.1659], ["Al", "1f", 0.5, 0.5, 0], ["Al", "4v", 0.5, 0.2518, 0.2552]], "relaxed_in": "r²SCAN", "before_relaxation": {"source": "a calculated one from the Open Quantum Materials Database", "space_group": "Pmmm", "cell": {"a": 4.423, "b": 5.428, "c": 9.524}, "sites": [["Y", "1a", 0, 0, 0], ["Y", "1g", 0, 0.5, 0.5], ["Ag", "1d", 0.5, 0, 0.5], ["Ag", "2q", 0, 0, 0.3199], ["Ag", "2r", 0, 0.5, 0.165], ["Al", "1f", 0.5, 0.5, 0], ["Al", "4v", 0.5, 0.252, 0.2555]]}}, "notes_on_the_results": {"notes": ["The relaxed crystal is itself among the listed phases, one from OQMD.", "No lower state came from starting with parallel or opposed spins.", "Its electrons could fill whole bands, but these overlap the next by at least 1.80 eV."]}, "run_times": {"relaxation_and_ground_state": ["The learned potential PET-MAD, first guess at the structure, which DFT may not use (12 atoms): 11 s on 4 vCPUs (AMD EPYC).", "r²SCAN single point, 7 runs (12 atoms): from 10 s (144 k-points, light settings) to 23 s (392 k-points) on 4 vCPUs (AMD EPYC), summing to 2.1 min.", "r²SCAN single point, 4 runs (24 atoms, 72 k-points, spin-polarised, light settings): 16 to 27 s each on 16 vCPUs, summing to 80 s.", "r²SCAN relaxation, 2 runs (12 atoms): 11 s (180 k-points, 5 steps) and 21 s (392 k-points, 4 steps) on 16 vCPUs (AMD EPYC).", "r²SCAN single point with band energies (12 atoms, 210 k-points, bands at 192 k-points): 12 s on 16 vCPUs (AMD EPYC).", "Together these used 42 vCPU-minutes."]}}